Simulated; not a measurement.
{"formula": "CrP4O12", "space_group": "C2/c", "property": "refractive index and optical absorption", "method": {"name": "r²SCAN+U by independent particles, moved to HSE06's gap, without excitons, local fields, phonons or spin–orbit coupling", "program": "dft", "known_error": "We have no test on magnets, and in our tests on 54 other crystals with direct gaps over 1.2 eV, it missed the refractive index measured below the gap by 3% on average."}, "notes": ["Those differ slightly, which adds to the error of any difference between the runs, and can by itself fail a check.", "HSE06 can hold up moments and open a false gap in a compound that is really a metal, as many with one d electron or a mixed valence are.", "The onsets share the error of HSE06's gap. In our tests on 44 magnetic insulators of 3d metals, HSE06 missed the measured gap, mostly an edge of absorption, by 0.7 eV on average, and was usually too wide.", "The remaining notes are on the crystal's structure and ground state.", "r²SCAN+U can choose the wrong magnetic order, or give one to a crystal that really has none."], "caution": "Some of these results are doubtful; see the notes after them.", "structure": {"cell": {"a": 9.275, "b": 13.602, "c": 7.417, "beta": 112.25}, "sites": [["Cr", "4e", 0, 0.1335, 0.25], ["P", "8f", 0.0565, 0.3349, 0.0975], ["P", "8f", 0.1364, 0.078, 0.6966], ["O", "4e", 0, 0.3909, 0.25], ["O", "4e", 0, 0.8753, 0.25], ["O", "8f", 0.059, 0.3435, 0.6005], ["O", "8f", 0.1208, 0.0316, 0.1856], ["O", "8f", 0.1122, 0.2326, 0.1805], ["O", "8f", 0.1438, 0.1269, 0.5188], ["O", "8f", 0.2131, 0.3939, 0.123]], "relaxed_in": "r²SCAN+U (U = 1 eV on Cr)", "starting_structure": "a calculated one from the Alexandria database"}, "values": {"refractive_index_at_long_wavelengths": 2.35, "electronic_permittivity": 5.69, "refractive_index_at_589_nm": 1.33, "refractive_index_at_589_nm_by_polarisation": {"at 3° from c": 0.99, "along b": 1.24, "nearly perpendicular to the bc plane": 1.74}, "birefringence_at_long_wavelengths": 0.865, "birefringence_at_589_nm": 0.746, "abbe_number": null, "onset_of_direct_absorption_at_1_per_μm_eV": 0.74, "onset_above_band_gap_eV": 0.0, "onset_of_direct_absorption_at_10_per_μm_eV": 0.83, "direct_absorption_at_589_nm_per_μm": 4.3, "efficiency_of_an_ideal_solar_cell_0.5_μm_thick_by_direct_absorption_percent": 24.1}, "ground_state": {"method": "r²SCAN+U", "program": "dft", "energy_above_hull_meV_per_atom": 74, "magnetic_order": "ferromagnetic"}, "notes_on_the_results": {"notes": ["Every transition is moved up by 0.54 eV, which makes the least direct gap 0.74 eV, as in HSE06. That is also its band gap.", "The transition across r²SCAN+U's least direct gap, at Γ, is weak: its Kane energy 2|p|²/m is 0.04 eV, as a mean over polarisations. No transition at that point up to 3.0 eV higher has a mean Kane energy of 1 eV. But absorption is strong just above that gap, so the transition across the least direct gap doesn't describe the edge.", "The polarisations' onsets lie close together: their spread, from where one reaches 1 per μm to where all do, is 0.08 eV.", "Up to 8 eV, the mean ε₂, smoothed, has peaks of 7.7 at 0.9 eV, 3.3 at 1.5 eV, 0.48 at 4.6 eV and 1.5 at 6.4 eV.", "Light of 589 nm lies above the direct gap, so the index there is the real part of a complex one, which we haven't tested and which can change fast with the wavelength. The mean index rises by 0.5321 from 656 to 486 nm, for an Abbe number of 0.6, which doesn't count, since the crystal absorbs at or near those wavelengths.", "The mean indices, the absorption, its onsets and the efficiency are from n and k averaged over the three principal polarisations, whose permittivities are the eigenvalues of the complex tensor. The electronic permittivity is the mean of those eigenvalues in the static limit, and so needn't be the mean index squared. At 589 nm the three polarisations have indices of 1.03, 1.24 and 1.72, and coefficients 4πk/λ of 8.3, 2.5 and 2.0 per μm. The principal polarisations aren't all linear here, so their indices differ from those of linear ones, which give the birefringence. Where the polarisations differ much, a real film or powder can be far from their mean, depending on its grains' size and orientation.", "Sunlight (AM1.5G) offers 58.5 mA/cm² above the band gap of 0.74 eV, of which a film 500 nm thick on a mirror, with no reflection at its front, absorbs 57.2. With only the radiative loss of a perfect absorber with that gap, a film's efficiency would be 24.1%. That is as uncertain as the absorption near the edge.", "The shift exceeds the gap that it corrects, so the strength of the absorption near the edge is uncertain. Where that absorption is strong, the index is uncertain too, even at long wavelengths. In a magnet one shift for all transitions is crude, and those within an ion's own shell, which colour many such crystals, are missing.", "The remaining notes are on the crystal's structure and ground state.", "In our tests on oxides of tetravalent or pentavalent Cr, so narrow a gap in r²SCAN with a U was typically a quarter of HSE06's. So it may be several times too narrow, though the only one that we could set against measurement was too wide."]}, "run_times": {"this_property": ["HSE06 single point with band energies, 2 runs (34 atoms, 3×3×3 k-mesh, spin-polarised): 2.1 min (bands at 5 k-points) and 2.8 min (bands at 6 k-points) on 16 vCPUs (AMD EPYC).", "PBEsol+U single point, 6 runs (34 atoms, 8 k-points, spin-polarised): 18 to 31 s each on 4 vCPUs (AMD EPYC), summing to 2.5 min.", "PBEsol+U search for the lowest filling of the orbitals (34 atoms, 8 k-points, spin-polarised, light settings): 2.9 min on 4 vCPUs (AMD EPYC).", "HSE06 single point with band energies (34 atoms, 3×3×3 k-mesh, bands at 7 k-points, spin-polarised): 12 min on 32 vCPUs (AMD EPYC).", "r²SCAN+U single point with independent-particle optics, 2 runs (34 atoms, 128 k-points, spin-polarised): 92 s (1 k-point for the optics, 49 empty bands) and 34 min (106 empty bands) on 16 vCPUs (AMD EPYC).", "Together these used 17 vCPU-hours."]}}